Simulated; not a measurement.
{"series": "The resistivity of foreign atoms on the Si site of Ni2Si", "what_changes": "the foreign element", "about": "These values are gathered from the members' own records, and the series may have further members that aren't given here. A pair of members is compared in the methods that have both. The methods disagree on it if two put it in opposite orders, each by more than any stated margin, and it's otherwise too close to tell if one is within that margin. Signs are counted likewise. A percentage is null where the mean size is within the margin. Agreement between methods doesn't show that they're right.", "quantities": [{"quantity": "the added resistivity in the dilute limit, in µΩ·cm per at.%, as a mean over directions", "methods_and_checks": ["The cold residual resistivity of a lone relaxed defect, by plane-wave PAW DFT, with no spin–orbit coupling. This method passed its lab check on elemental metals. The main method differed from the measured residual resistivities of 67 solutes and vacancies, in 12 elemental metals, by 30% on average, where our limit for passing is 35%. The 6 vacancies were off by a factor of 1.6 on average (5 too high), and the 12 solutes in cobalt by a factor of 1.6 on average (11 too low). The worst was a magnetic solute, too low by a factor of 4.9 in r²SCAN, but within a quarter in three other functionals. The main method differed from 6 less certain values, among them Ru's only two, by a factor of 2.3 on average. We found no measurement for Rh, Ir or a compound."], "members": [{"member": "H bound to a vacancy on the Si site", "r²SCAN": 15.1, "PBEsol": 14.9, "RPBE": 15.4, "LAK": 15.3}, {"member": "B", "r²SCAN": 5.57, "PBEsol": 5.42, "RPBE": 5.39, "LAK": 5.85}, {"member": "C", "r²SCAN": 14.8, "PBEsol": 14.6, "RPBE": 14.4, "LAK": 15.4}, {"member": "O bound to a vacancy on the Si site", "r²SCAN": 34.9, "PBEsol": 34.8, "RPBE": 35.5, "LAK": 36.1}, {"member": "F", "r²SCAN": 28.0, "PBEsol": 28.3, "RPBE": 28.8, "LAK": 27.9}, {"member": "Al", "r²SCAN": 2.8, "PBEsol": 2.7, "RPBE": 2.78, "LAK": 2.95}, {"member": "P", "r²SCAN": 3.95, "PBEsol": 3.84, "RPBE": 3.97, "LAK": 4.29}, {"member": "Cl", "r²SCAN": 29.8, "PBEsol": 29.3, "RPBE": 30.1, "LAK": 30.7}, {"member": "Ti", "r²SCAN": 20.4, "PBEsol": 20.4, "RPBE": 20.1, "LAK": 20.4}, {"member": "Co", "note": "Its final runs have a smearing of 0.03 eV, in place of our usual 0.1, unless this note says otherwise. The functionals differ widely here. A magnetic defect's scattering depends on how near each puts its spin-split levels to the Fermi level, so the first one's value is no surer than the others'.", "r²SCAN": 15.0, "PBEsol": 30.8, "RPBE": 19.2}, {"member": "Cu", "r²SCAN": 10.8, "PBEsol": 10.7, "RPBE": 11.0, "LAK": 11.1}, {"member": "Ge", "r²SCAN": 0.372, "PBEsol": 0.362, "RPBE": 0.351, "LAK": 0.397}, {"member": "W", "r²SCAN": 36.7, "PBEsol": 37.0, "RPBE": 36.7, "LAK": 36.4}, {"member": "Pt", "note": "In r²SCAN it lies 0.2 eV above two separate defects, Pt on the Ni site 4c (number 1) and Ni on the Si site, so it's probably only metastable against parting into those.", "r²SCAN": 23.3, "PBEsol": 23.1, "RPBE": 23.2, "LAK": 24.0}], "agreement": {"margin": 0.1, "PBEsol against r²SCAN": {"on_each_member's_sign": {"agree": 14, "disagree": 0}, "on_each_pair's_order": {"agree": 86, "disagree": 4, "too_close_to_tell": 1}, "mean_difference": 1.05, "mean_absolute_difference_as_percent_of_the_mean_size": 7.5, "mean_absolute_difference_in_changes_between_members_as_percent_of_their_mean_size": 17.3}, "RPBE against r²SCAN": {"on_each_member's_sign": {"agree": 14, "disagree": 0}, "on_each_pair's_order": {"agree": 90, "disagree": 0, "too_close_to_tell": 1}, "mean_difference": 0.386, "mean_absolute_difference_as_percent_of_the_mean_size": 3.1, "mean_absolute_difference_in_changes_between_members_as_percent_of_their_mean_size": 6.5}, "LAK against r²SCAN": {"on_each_member's_sign": {"agree": 13, "disagree": 0}, "on_each_pair's_order": {"agree": 77, "disagree": 0, "too_close_to_tell": 1}, "mean_difference": 0.33, "mean_absolute_difference_as_percent_of_the_mean_size": 2.2, "mean_absolute_difference_in_changes_between_members_as_percent_of_their_mean_size": 3.3}}}]}